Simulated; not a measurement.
{"series": "GaN with 8 Zn on cation sites and 8 X on cation sites, in a cell of 48 formula units, stress-free", "what_changes": "the element X", "about": "These values are gathered from the members' own records, and the series may have further members that aren't given here. A pair of members is compared in the methods that have both. The methods disagree on it if two put it in opposite orders, each by more than any stated margin, and it's otherwise too close to tell if one is within that margin. Signs are counted likewise. A percentage is null where the mean size is within the margin. Agreement between methods doesn't show that they're right.", "quantities": [{"quantity": "the rock salt phase's energy over the wurtzite phase's, in meV per formula unit", "methods_and_checks": ["DFT, from structures that the learned potential PET-MAD proposed. Each semilocal functional has its own relaxations, and any other method is a single point on those of r²SCAN+rVV10. Rock salt's cations are always quasi-random. The nearest checks against measurements follow, for r²SCAN+rVV10. The dopant's share past which rock salt is lower than wurtzite, against where it first appears in films: 33% off on 4 values (mark 25%). This missed our marks. It's 49% against 35 to 40% in AlScN, 37% against 58% in ZnMgO, and 19% against 30% in AlCrN."], "members": [{"member": "Ti", "r²SCAN+rVV10": 574.1, "r²SCAN": 629.6, "PBEsol": 551.9, "LDA": 555.9, "HSE06": 636.9}, {"member": "Zr", "r²SCAN+rVV10": 523.9, "r²SCAN": 578.6, "PBEsol": 498.0, "LDA": 504.5, "HSE06": 577.5}, {"member": "Hf", "r²SCAN+rVV10": 519.2, "r²SCAN": 575.6, "PBEsol": 499.6, "LDA": 508.1, "HSE06": 573.3}, {"member": "Si", "r²SCAN+rVV10": 822.9, "r²SCAN": 872.7, "PBEsol": 766.2, "LDA": 784.3, "HSE06": 863.8}, {"member": "Ge", "r²SCAN+rVV10": 803.3, "r²SCAN": 857.7, "PBEsol": 767.1, "LDA": 784.8, "HSE06": 865.6}, {"member": "Sn", "r²SCAN+rVV10": 688.1, "r²SCAN": 742.4, "PBEsol": 672.7, "LDA": 689.0, "HSE06": 756.0}], "agreement": {"margin": 2.0, "all methods": {"on_each_member's_sign": {"agree": 6, "disagree": 0}, "on_each_pair's_order": {"agree": 13, "disagree": 1, "too_close_to_tell": 1}}, "r²SCAN against r²SCAN+rVV10": {"on_each_member's_sign": {"agree": 6, "disagree": 0}, "on_each_pair's_order": {"agree": 15, "disagree": 0}, "mean_difference": 54.2, "mean_absolute_difference_as_percent_of_the_mean_size": 8.3, "mean_absolute_difference_in_changes_between_members_as_percent_of_their_mean_size": 1.5}, "PBEsol against r²SCAN+rVV10": {"on_each_member's_sign": {"agree": 6, "disagree": 0}, "on_each_pair's_order": {"agree": 13, "disagree": 0, "too_close_to_tell": 2}, "mean_difference": -29.3, "mean_absolute_difference_as_percent_of_the_mean_size": 4.5, "mean_absolute_difference_in_changes_between_members_as_percent_of_their_mean_size": 10.5}, "LDA against r²SCAN+rVV10": {"on_each_member's_sign": {"agree": 6, "disagree": 0}, "on_each_pair's_order": {"agree": 13, "disagree": 1, "too_close_to_tell": 1}, "mean_difference": -17.5, "mean_absolute_difference_as_percent_of_the_mean_size": 2.7, "mean_absolute_difference_in_changes_between_members_as_percent_of_their_mean_size": 9.0}, "HSE06 against r²SCAN+rVV10": {"on_each_member's_sign": {"agree": 6, "disagree": 0}, "on_each_pair's_order": {"agree": 14, "disagree": 0, "too_close_to_tell": 1}, "mean_difference": 56.9, "mean_absolute_difference_as_percent_of_the_mean_size": 8.7, "mean_absolute_difference_in_changes_between_members_as_percent_of_their_mean_size": 6.9}}}, {"quantity": "the wurtzite phase's gap, in eV", "methods_and_checks": ["DFT, from structures that the learned potential PET-MAD proposed. Each semilocal functional has its own relaxations, and any other method is a single point on those of r²SCAN+rVV10. The gap counts a defect's level. The nearest checks against measurements follow. The HSE06 gap, against AlScN, AlBN, AlYN and ZnMgO films: 12% off on 13 values (mark 10%); the changes are 39% off; 7 of 8 go the right way. This missed our marks."], "members": [{"member": "Ti", "r²SCAN+rVV10": 1.57, "r²SCAN": 1.59, "PBEsol": 1.33, "LDA": 1.27, "HSE06": 2.47}, {"member": "Zr", "r²SCAN+rVV10": 1.74, "r²SCAN": 1.76, "PBEsol": 1.34, "LDA": 1.49, "HSE06": 2.59}, {"member": "Hf", "r²SCAN+rVV10": 1.68, "r²SCAN": 1.69, "PBEsol": 1.27, "LDA": 1.44, "HSE06": 2.54}, {"member": "Si", "r²SCAN+rVV10": 1.73, "r²SCAN": 1.74, "PBEsol": 1.29, "LDA": 1.5, "HSE06": 2.69}, {"member": "Ge", "r²SCAN+rVV10": 1.22, "r²SCAN": 1.22, "PBEsol": 0.8, "LDA": 0.99, "HSE06": 2.17}, {"member": "Sn", "r²SCAN+rVV10": 0.71, "r²SCAN": 0.72, "PBEsol": 0.34, "LDA": 0.47, "HSE06": 1.59}], "agreement": {"margin": 0.03, "all methods": {"on_each_member's_sign": {"agree": 6, "disagree": 0}, "on_each_pair's_order": {"agree": 10, "disagree": 3, "too_close_to_tell": 2}}, "r²SCAN against r²SCAN+rVV10": {"on_each_member's_sign": {"agree": 6, "disagree": 0}, "on_each_pair's_order": {"agree": 14, "disagree": 0, "too_close_to_tell": 1}, "mean_difference": 0.0117, "mean_absolute_difference_as_percent_of_the_mean_size": 0.8, "mean_absolute_difference_in_changes_between_members_as_percent_of_their_mean_size": 1.9}, "PBEsol against r²SCAN+rVV10": {"on_each_member's_sign": {"agree": 6, "disagree": 0}, "on_each_pair's_order": {"agree": 10, "disagree": 2, "too_close_to_tell": 3}, "mean_difference": -0.38, "mean_absolute_difference_as_percent_of_the_mean_size": 26.4, "mean_absolute_difference_in_changes_between_members_as_percent_of_their_mean_size": 17.1}, "LDA against r²SCAN+rVV10": {"on_each_member's_sign": {"agree": 6, "disagree": 0}, "on_each_pair's_order": {"agree": 14, "disagree": 0, "too_close_to_tell": 1}, "mean_difference": -0.248, "mean_absolute_difference_as_percent_of_the_mean_size": 17.2, "mean_absolute_difference_in_changes_between_members_as_percent_of_their_mean_size": 6.0}, "HSE06 against r²SCAN+rVV10": {"on_each_member's_sign": {"agree": 6, "disagree": 0}, "on_each_pair's_order": {"agree": 14, "disagree": 0, "too_close_to_tell": 1}, "mean_difference": 0.9, "mean_absolute_difference_as_percent_of_the_mean_size": 62.4, "mean_absolute_difference_in_changes_between_members_as_percent_of_their_mean_size": 12.4}}}, {"quantity": "the barrier to uniform reversal by the layered hexagonal structure, in meV per formula unit", "methods_and_checks": ["DFT, from structures that the learned potential PET-MAD proposed. Each semilocal functional has its own relaxations, and any other method is a single point on those of r²SCAN+rVV10. A barrier is its top over the starting state, so it leaves out the larger climb from any lower structure on the way. Barriers have no measured values. The nearest checks against measurements follow, for r²SCAN+rVV10. The steepest slope of a uniform reversal's energy against its polarisation, in stress-free cells, against alloy films' coercive fields: 4.0 times as large on 9 values (mark 50%). This missed our marks. In clamped AlScN it's 6 times. Films switch by nuclei and moving walls. That slope's relative changes, against those of coercive fields: the changes are 39% off; 12 of 14 go the right way. This met our marks."], "members": [{"member": "Ti", "r²SCAN+rVV10": 305.4, "r²SCAN": 314.6, "PBEsol": 286.9, "LDA": 294.1, "HSE06": 312.6}, {"member": "Zr", "r²SCAN+rVV10": 279.0, "r²SCAN": 286.5, "PBEsol": 260.3, "LDA": 269.6, "HSE06": 279.1}, {"member": "Hf", "r²SCAN+rVV10": 281.8, "r²SCAN": 290.1, "PBEsol": 265.5, "LDA": 274.8, "HSE06": 283.2}, {"member": "Si", "r²SCAN+rVV10": 483.8, "r²SCAN": 489.8, "PBEsol": 450.0, "LDA": 466.2, "HSE06": 484.3}, {"member": "Ge", "r²SCAN+rVV10": 460.3, "r²SCAN": 466.4, "PBEsol": 433.5, "LDA": 450.3, "HSE06": 463.3}, {"member": "Sn", "r²SCAN+rVV10": 388.4, "r²SCAN": 393.9, "PBEsol": 372.0, "LDA": 387.3, "HSE06": 392.5}], "agreement": {"margin": 2.0, "all methods": {"on_each_member's_sign": {"agree": 6, "disagree": 0}, "on_each_pair's_order": {"agree": 15, "disagree": 0}}, "r²SCAN against r²SCAN+rVV10": {"on_each_member's_sign": {"agree": 6, "disagree": 0}, "on_each_pair's_order": {"agree": 15, "disagree": 0}, "mean_difference": 7.1, "mean_absolute_difference_as_percent_of_the_mean_size": 1.9, "mean_absolute_difference_in_changes_between_members_as_percent_of_their_mean_size": 1.6}, "PBEsol against r²SCAN+rVV10": {"on_each_member's_sign": {"agree": 6, "disagree": 0}, "on_each_pair's_order": {"agree": 15, "disagree": 0}, "mean_difference": -21.8, "mean_absolute_difference_as_percent_of_the_mean_size": 5.9, "mean_absolute_difference_in_changes_between_members_as_percent_of_their_mean_size": 7.2}, "LDA against r²SCAN+rVV10": {"on_each_member's_sign": {"agree": 6, "disagree": 0}, "on_each_pair's_order": {"agree": 15, "disagree": 0}, "mean_difference": -9.4, "mean_absolute_difference_as_percent_of_the_mean_size": 2.6, "mean_absolute_difference_in_changes_between_members_as_percent_of_their_mean_size": 5.8}, "HSE06 against r²SCAN+rVV10": {"on_each_member's_sign": {"agree": 6, "disagree": 0}, "on_each_pair's_order": {"agree": 15, "disagree": 0}, "mean_difference": 2.72, "mean_absolute_difference_as_percent_of_the_mean_size": 0.7, "mean_absolute_difference_in_changes_between_members_as_percent_of_their_mean_size": 2.9}}}, {"quantity": "the barrier on the lowest free path found, in meV per formula unit", "methods_and_checks": ["DFT, from structures that the learned potential PET-MAD proposed. Each semilocal functional has its own relaxations, and any other method is a single point on those of r²SCAN+rVV10. A barrier is its top over the starting state, so it leaves out the larger climb from any lower structure on the way. On a free path the rows of atoms needn't reverse in step, so its barrier depends on the cell's size. The main method is r²SCAN+rVV10. The other methods have only the saddle that is highest in the main one. Barriers have no measured values. The nearest checks against measurements follow, for r²SCAN+rVV10. The steepest slope of a uniform reversal's energy against its polarisation, in stress-free cells, against alloy films' coercive fields: 4.0 times as large on 9 values (mark 50%). This missed our marks. In clamped AlScN it's 6 times. Films switch by nuclei and moving walls. That slope's relative changes, against those of coercive fields: the changes are 39% off; 12 of 14 go the right way. This met our marks."], "members": [{"member": "Ti", "r²SCAN+rVV10": 105.3, "r²SCAN": 99.6, "PBEsol": 97.7, "LDA": 104.4, "HSE06": 96.2}, {"member": "Zr", "r²SCAN+rVV10": 86.9, "r²SCAN": 81.3, "PBEsol": 81.1, "LDA": 87.3, "HSE06": 77.1}, {"member": "Hf", "r²SCAN+rVV10": 87.3, "r²SCAN": 81.5, "PBEsol": 81.4, "LDA": 87.9, "HSE06": 77.0}, {"member": "Si", "r²SCAN+rVV10": 114.1, "r²SCAN": 108.5, "PBEsol": 106.8, "LDA": 113.7, "HSE06": 105.6}, {"member": "Ge", "r²SCAN+rVV10": 108.2, "r²SCAN": 103.0, "PBEsol": 101.3, "LDA": 107.8, "HSE06": 100.7}, {"member": "Sn", "r²SCAN+rVV10": 99.4, "r²SCAN": 93.2, "PBEsol": 93.8, "LDA": 100.9, "HSE06": 89.3}], "agreement": {"margin": 2.0, "all methods": {"on_each_member's_sign": {"agree": 6, "disagree": 0}, "on_each_pair's_order": {"agree": 14, "disagree": 0, "too_close_to_tell": 1}}, "r²SCAN against r²SCAN+rVV10": {"on_each_member's_sign": {"agree": 6, "disagree": 0}, "on_each_pair's_order": {"agree": 14, "disagree": 0, "too_close_to_tell": 1}, "mean_difference": -5.68, "mean_absolute_difference_as_percent_of_the_mean_size": 5.7, "mean_absolute_difference_in_changes_between_members_as_percent_of_their_mean_size": 2.8}, "PBEsol against r²SCAN+rVV10": {"on_each_member's_sign": {"agree": 6, "disagree": 0}, "on_each_pair's_order": {"agree": 14, "disagree": 0, "too_close_to_tell": 1}, "mean_difference": -6.52, "mean_absolute_difference_as_percent_of_the_mean_size": 6.5, "mean_absolute_difference_in_changes_between_members_as_percent_of_their_mean_size": 7.6}, "LDA against r²SCAN+rVV10": {"on_each_member's_sign": {"agree": 6, "disagree": 0}, "on_each_pair's_order": {"agree": 14, "disagree": 0, "too_close_to_tell": 1}, "mean_difference": 0.133, "mean_absolute_difference_as_percent_of_the_mean_size": 0.7, "mean_absolute_difference_in_changes_between_members_as_percent_of_their_mean_size": 7.7}, "HSE06 against r²SCAN+rVV10": {"on_each_member's_sign": {"agree": 6, "disagree": 0}, "on_each_pair's_order": {"agree": 14, "disagree": 0, "too_close_to_tell": 1}, "mean_difference": -9.22, "mean_absolute_difference_as_percent_of_the_mean_size": 9.2, "mean_absolute_difference_in_changes_between_members_as_percent_of_their_mean_size": 9.5}}}, {"quantity": "the polarisation that reverses by the layered hexagonal structure, in μC/cm²", "methods_and_checks": ["DFT, from structures that the learned potential PET-MAD proposed. Each semilocal functional has its own relaxations, and any other method is a single point on those of r²SCAN+rVV10. The nearest checks against measurements follow, for r²SCAN+rVV10. The polarisation, against the remanent one of AlScN, AlBN, AlYN, AlGdN, GaScN and ZnMgO films: 7% off on 15 values (mark 10%); the changes are 37% off; 6 of 6 go the right way. This met our marks."], "members": [{"member": "Ti", "r²SCAN+rVV10": 130.1, "r²SCAN": 129.6, "PBEsol": 130.0, "LDA": 132.6}, {"member": "Zr", "r²SCAN+rVV10": 121.3, "r²SCAN": 121.0, "PBEsol": 121.3, "LDA": 123.2}, {"member": "Hf", "r²SCAN+rVV10": 123.2, "r²SCAN": 122.9, "PBEsol": 123.2, "LDA": 125.6}, {"member": "Si", "r²SCAN+rVV10": 137.2, "r²SCAN": 136.5, "PBEsol": 136.9, "LDA": 139.7}, {"member": "Ge", "r²SCAN+rVV10": 134.5, "r²SCAN": 133.8, "PBEsol": 134.1, "LDA": 137.0}, {"member": "Sn", "r²SCAN+rVV10": 128.5, "r²SCAN": 127.8, "PBEsol": 128.3, "LDA": 131.0}], "agreement": {"margin": 0.3, "all methods": {"on_each_member's_sign": {"agree": 6, "disagree": 0}, "on_each_pair's_order": {"agree": 15, "disagree": 0}}, "r²SCAN against r²SCAN+rVV10": {"on_each_member's_sign": {"agree": 6, "disagree": 0}, "on_each_pair's_order": {"agree": 15, "disagree": 0}, "mean_difference": -0.533, "mean_absolute_difference_as_percent_of_the_mean_size": 0.4, "mean_absolute_difference_in_changes_between_members_as_percent_of_their_mean_size": 3.0}, "PBEsol against r²SCAN+rVV10": {"on_each_member's_sign": {"agree": 6, "disagree": 0}, "on_each_pair's_order": {"agree": 15, "disagree": 0}, "mean_difference": -0.167, "mean_absolute_difference_as_percent_of_the_mean_size": 0.1, "mean_absolute_difference_in_changes_between_members_as_percent_of_their_mean_size": 2.6}, "LDA against r²SCAN+rVV10": {"on_each_member's_sign": {"agree": 6, "disagree": 0}, "on_each_pair's_order": {"agree": 15, "disagree": 0}, "mean_difference": 2.38, "mean_absolute_difference_as_percent_of_the_mean_size": 1.8, "mean_absolute_difference_in_changes_between_members_as_percent_of_their_mean_size": 2.9}}}]}